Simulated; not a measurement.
{"formula": "CaCuAu4Zn2", "space_group": "R-3m", "property": "electric field gradients and quadrupole couplings", "method": {"name": "r²SCAN", "program": "dft", "known_error": "These runs use's own PAW data, which differ from the ground state's."}, "notes": ["The gradients are for atoms at rest. Vzz is the tensor's principal value of largest size. A coupling is the size of eQVzz/h, for the isotope's tabulated quadrupole moment Q (Stone, IAEA, INDC(NDS)-0833, 2021). A site's number counts its element's sites in the structure's order.", "Spin–orbit coupling is left out, which can move the gradients at and beside Au. In our tests it moved some heavy elements' by next to nothing, and Bi's in Bi₂Se₃ by over half."], "caution": "Some of these results are doubtful; see the notes after them.", "values": {"sites": {"Ca": {"Vzz_1e21_V_per_m2": -0.19, "asymmetry": 0.0, "isotope": "43Ca", "quadrupole_coupling_size_MHz": 0.19, "highest_NQR_line_MHz": 0.041}, "Cu": {"Vzz_1e21_V_per_m2": null}, "Au1": {"Vzz_1e21_V_per_m2": 7.6, "asymmetry": 0.0, "Vzz_axis": "along c (towards a neighbouring Zn)", "isotope": "197Au", "quadrupole_coupling_size_MHz": 101, "highest_NQR_line_MHz": 50.3}, "Au2": {"Vzz_1e21_V_per_m2": 2.87, "asymmetry": 0.0, "Vzz_axis": "along c (towards a neighbouring Cu)", "isotope": "197Au", "quadrupole_coupling_size_MHz": 38.0, "highest_NQR_line_MHz": 19.0}, "Zn": {"Vzz_1e21_V_per_m2": 4.05, "asymmetry": 0.0, "isotope": "67Zn", "quadrupole_coupling_size_MHz": 11.9, "highest_NQR_line_MHz": 3.58}}}, "structure": {"cell": {"a": 4.388, "c": 26.05}, "sites": [["Ca", "3a", 0, 0, 0], ["Cu", "3b", 0, 0, 0.5], ["Au", "6c", 0, 0, 0.1321], ["Au", "6c", 0, 0, 0.4008], ["Zn", "6c", 0, 0, 0.2393]], "relaxed_in": "r²SCAN", "starting_structure": "a calculated one from the Alexandria database"}, "ground_state": {"method": "r²SCAN", "program": "dft", "energy_above_hull_meV_per_atom": 88, "magnetic_order": "none"}, "notes_on_the_results": {"notes": ["In 10²¹ V/m², Vzz comes out as −0.07 (asymmetry 0.00) at Cu. That isn't given as a value, since it changes much with the k-points.", "By Löwdin's projections in the DFT code, Au1's d orbitals hold 9.78 electrons, and dxy + dx²−y² − (dxz + dyz)/2 − dz² is 0.00, with z along the axis of Vzz; Au2's d orbitals hold 9.75 electrons, and dxy + dx²−y² − (dxz + dyz)/2 − dz² is −0.02, with z along the axis of Vzz. These counts move charge from anions to cations, so they compare only between sites with like neighbours, and to about 0.03 electron. A positive imbalance makes Vzz more positive, but uneven p orbitals, which aren't counted, often outweigh it.", "The gradient at Au1 and Au2 is less sure than the known error says. Those of linear gold(I) were 11 to 38% too small, and those of square-planar gold(III) up to 1.9 mm/s off, most of all where the measured one is near zero.", "At Ca and Zn, a coarser mesh of k-points may change the gradient by up to a quarter, or by 0.04 × 10²¹ V/m² where it is small."]}, "run_times": {"this_property": ["r²SCAN single point with electric field gradients (8 atoms, 3,200 k-points): 79 s on 4 vCPUs (Intel Xeon).", "r²SCAN single point with electric field gradients on a coarser k-mesh as a check (8 atoms, 1,350 k-points): 30 s on 4 vCPUs (Intel Xeon).", "r²SCAN single point (8 atoms, 722 k-points): 61 s on 4 vCPUs (Intel Xeon).", "Together these used 11 vCPU-minutes."]}}